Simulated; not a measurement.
{"formula": "MgTiPt", "space_group": "P-3m1", "property": "relaxed structure and formation energy", "method": {"name": "r²SCAN", "program": "dft", "known_error": "On alloys and other crystals with few anions or none in our tests, it missed measured formation enthalpies by 0.05 eV per atom and volumes by 1.5% on average. Its competing phases and elements may have used any of our builds. Put on one zero, their energies agreed within 0.13 meV per atom in nine of ten, but about one magnetic run in fifty ended in another state."}, "notes": ["The values with spin–orbit coupling rest on a further run, with no atom moved. All the others leave it out.", "The hull is built from a list of measured and predicted phases of these elements, in the same method. Most of those were relaxed by a learned potential and then loosely by DFT, which in a few left the potential's cell as it was.", "In our tests the cohesive energies of 22 transition metals missed by 0.4 eV per atom on average, and a compound carries its elements' errors in proportion.", "The states at the Fermi level are averaged over about 0.1 eV.", "A label such as Mg1 counts that element's sites, in the structure's order.", "The formation energy is relative to hcp Mg, ω-Ti (lower in r²SCAN than its usual form) and fcc Pt.", "Our list of phases has no other structure of this formula, so none was compared."], "values": {"formation_energy_eV_per_atom": -0.754, "energy_above_hull_meV_per_atom": 34, "cohesive_energy_eV_per_atom": 4.78, "band_gap_eV": 0.0, "states_at_fermi_level_per_eV_per_atom": 0.55, "unenhanced_sommerfeld_coefficient_mJ_per_K2_per_mol_of_atoms": 1.29, "density_g_per_cm3": 8.87, "volume_Å3_per_atom": 16.68, "magnetic_order": "none", "formation_energy_with_spin_orbit_eV_per_atom": -0.749, "band_gap_with_spin_orbit_eV": 0.0, "states_at_fermi_level_with_spin_orbit_per_eV_per_atom": 0.56, "dimensions_of_bonding": 3, "is_polar": false, "nearest_neighbours_Å": {"Ti–Pt": 2.61, "Mg–Mg": 2.83}, "neighbours": {"Mg1": "2 Mg at 2.83 Å, 6 Ti at 2.86 Å and 6 Pt at 2.98 Å", "Mg2": "2 Mg at 2.83 Å, 6 Pt at 2.95 Å and 6 Ti at 3.10 Å", "Ti": "5 Pt (1 at 2.61, 3 at 2.62 and 1 at 3.06 Å) and 6 Mg (3 at 2.86 and 3 at 3.10 Å)", "Pt": "5 Ti (1 at 2.61, 3 at 2.62 and 1 at 3.06 Å) and 6 Mg (3 at 2.95 and 3 at 2.98 Å)"}, "shortest_distances_of_other_pairs_Å": {"Ti–Ti": 3.49, "Pt–Pt": 3.81}, "lowest_mixture_of_other_formulas": [{"formula": "Mg3TiPt2", "space_group": "Fd-3m", "share_of_atoms": 0.667, "formation_energy_eV_per_atom": -0.777, "structure_is_by_analogy": true}, {"formula": "Ti5Pt3", "space_group": "P-4m2", "share_of_atoms": 0.222, "formation_energy_eV_per_atom": -0.866, "structure_is_by_analogy": true}, {"formula": "Ti3Pt", "space_group": "Pm-3n", "share_of_atoms": 0.111, "formation_energy_eV_per_atom": -0.694, "structure_is_from": "the Materials Project"}], "energy_above_that_mixture_meV_per_atom": 34}, "structure": {"cell": {"a": 4.517, "c": 5.663}, "sites": [["Mg", "1a", 0, 0, 0], ["Mg", "1b", 0, 0, 0.5], ["Ti", "2d", "1/3", "2/3", 0.2053], ["Pt", "2d", "1/3", "2/3", 0.7449]], "relaxed_in": "r²SCAN", "before_relaxation": {"source": "a calculated one from the Open Quantum Materials Database", "space_group": "P-3m1", "cell": {"a": 4.529, "c": 5.646}, "sites": [["Mg", "1a", 0, 0, 0], ["Mg", "1b", 0, 0, 0.5], ["Ti", "2d", "1/3", "2/3", 0.2064], ["Pt", "2d", "1/3", "2/3", 0.7426]]}}, "notes_on_the_results": {"notes": ["DFT reaches this structure both by itself and after a learned potential has taken the relaxation's first steps. No distortion of lower symmetry was looked for, except any that an order of spins or orbitals brings, so the crystal may be unstable against one.", "No lower state came from starting with parallel or opposed spins."]}, "run_times": {"relaxation_and_ground_state": ["The learned potential PET-MAD, first guess at the structure, which DFT may not use (6 atoms): 12 s on 4 vCPUs (Intel Xeon).", "r²SCAN single point, 11 runs: from 5 s (6 atoms, 448 k-points, light settings) to 23 s (12 atoms, 243 k-points, spin-polarised, light settings) on 4 vCPUs (AMD EPYC), summing to 1.9 min.", "r²SCAN single point, 2 runs (12 atoms, 224 k-points, spin-polarised, light settings): 11 to 22 s each on 16 vCPUs (AMD EPYC).", "r²SCAN relaxation, 2 runs (6 atoms): 8 s (144 k-points, 3 steps) and 16 s (448 k-points, 7 steps) on 4 vCPUs (AMD EPYC).", "r²SCAN single point with band energies (6 atoms, 525 k-points, bands at 231 k-points): 13 s on 4 vCPUs (AMD EPYC).", "r²SCAN single point with density of states (6 atoms, 240 k-points, 1,920-point k-mesh for the density of states): 8 s on 4 vCPUs (AMD EPYC).", "r²SCAN+SOC single point with density of states (6 atoms, 240 k-points, 1,920-point k-mesh for the density of states): 14 s on 16 vCPUs (AMD EPYC).", "Together these used 24 vCPU-minutes."]}}